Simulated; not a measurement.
{"formula": "Zr4Co3Ni", "space_group": "Pmm2", "property": "magnetic ground state among collinear orders", "method": {"name": "r²SCAN", "program": "dft", "known_error": "On metals of V to Ni other than oxides and halides in our tests, it told rightly whether a magnet has a net moment or is an antiferromagnet in 82 of 96, made strong magnets' net moments 14% too large on average, and gave moments to 13 of 22 that have no magnetic order. Its competing phases and elements may have used any of our builds. Put on one zero, their energies agreed within 0.13 meV per atom in nine of ten, but about one magnetic run in fifty ended in another state."}, "notes": ["The moments are spins alone, and a site's is that within a sphere whose radius is about 0.4 of its atom's shortest bond.", "A label such as Zr2 counts that element's sites, in the structure's order.", "Moments that are too large can reverse the polarisation's sign, as they do in iron.", "r²SCAN puts the magnetic metals Cr, Fe and Co too low in energy beside many of their compounds, so one that has been made can seem unstable, most of all where that element is among its competing phases.", "In our tests r²SCAN made most magnetic metals' net moments too large, a few by over half. A weak moment can be several times too large, and even a large one may not be real."], "caution": "Some of these results are doubtful; see the notes after them.", "structure": {"cell": {"a": 3.234, "b": 4.196, "c": 9.657}, "sites": [["Zr", "1a", 0, 0, 0], ["Zr", "1b", 0, 0.5, 0.2822], ["Zr", "1c", 0.5, 0, 0.5008], ["Zr", "1d", 0.5, 0.5, 0.776], ["Co", "1a", 0, 0, 0.7284], ["Co", "1b", 0, 0.5, 0.5534], ["Co", "1c", 0.5, 0, 0.2222], ["Ni", "1d", 0.5, 0.5, 0.0578]], "relaxed_in": "r²SCAN", "starting_structure": "a calculated one from the Alexandria database"}, "values": {"magnetic_order": "ferrimagnetic", "kind_of_order_is_decided_in_this_method": false, "net_moment_μB_per_formula_unit": 0.33, "magnetisation_T": 0.03, "site_moments_μB": {"Zr2": 0.11, "Zr3": -0.14, "Zr4": -0.18, "Co1": 0.86, "Co2": 0.87, "Co3": -0.97, "Ni": -0.04}, "spin_polarisation_at_fermi_level_percent": -4, "list_of_orders": [{"order": "the ground state's order (spins opposed in none of the Co1–Co2 pairs at 2.68 Å, all of the Co2–Co3 pairs at 4.17 Å and all of the Co1–Co3 pairs at 5.06 Å)", "energy_meV_per_magnetic_atom": -24}, {"order": "spins opposed in all of the Co1–Co2 pairs at 2.68 Å, all of the Co2–Co3 pairs at 4.17 Å and all of the Co1–Co3 pairs at 5.06 Å", "energy_meV_per_magnetic_atom": -23}, {"order": "spins opposed in all of the Co1–Co2 pairs at 2.68 Å, all of the Co2–Co3 pairs at 4.17 Å and none of the Co1–Co3 pairs at 5.06 Å", "energy_meV_per_magnetic_atom": -17.7}, {"order": "parallel spins (0.7 μB on Co)", "energy_meV_per_magnetic_atom": 0}]}, "ground_state": {"method": "r²SCAN", "program": "dft", "energy_above_hull_meV_per_atom": 78}, "notes_on_the_results": {"notes": ["By their coarse meshes of k-points, the list's energies can be several meV off.", "The polarisation is averaged over about 0.1 eV, and is negative since it favours the minority spin.", "The magnetic order is undecided, since the lowest states are too close to rank with confidence. One of them has opposed spins and no net moment, and the values are for another. Spins are parallel out to 3.23 Å, and opposed in all of the Co2–Co3 pairs at 4.15 Å and in none of the Co1–Co1 pairs at 4.20 Å.", "This is the lowest state found from 16 collinear starts. The list's distances and energies, per Co, are from rougher runs with fewer k-points, on the structure relaxed from parallel spins. With the two compared states relaxed and with the full k-points, this state lies 24 meV per Co below parallel spins. The list leaves out further states, from −16.8 up."]}}